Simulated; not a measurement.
{"layers_of": "P", "formula": "P", "series": "Only the coverage changes.", "face": "CsCl-type RuSi(110)", "about": "Part of a network of reactions for the thermal atomic layer deposition of RuSi on itself. The slab was cut from the crystal at rev-vdW-DF2's lattice (a = 2.931 Å), and is 6.3 Å thick, with its lowest 50% of atoms held and Ru and Si outermost. In rev-vdW-DF2 it had the lowest surface energy of 8 endings of 5 low-index faces that aren't polar, each in its smallest cell, at chemical potentials midway between those of the film's equilibria with its two neighbouring solids. In rev-vdW-DF2's tests of this slab with Cl, CO and an adatom, a finer k-mesh than the energies' moved an energy of adsorption by up to 0.03 eV (1.5%), a wider cell (where the site was the same) by 0.02 eV (1.1%), and more held layers by 0.04 eV (2.2%), where the percentages are of those energies' mean size. The film is taken to be this form of the crystal, though it may grow in another, or be amorphous.", "method": "Plane-wave PAW DFT in our DFT code. rev-vdW-DF2 made the structures and vibrations, from starts that learned potentials proposed, and r²SCAN+rVV10, optB88-vdW and RPBE are single points on those structures. optB88-vdW is close kin to rev-vdW-DF2, so their agreement shows little. RPBE has no dispersion, so it binds large fragments too weakly, to the slab and to each other. A star marks what is adsorbed. Energies are electronic, with no zero-point energy unless they say so. PET-MAD ran with D3 dispersion. The slab is Ru32Si32, with its lowest 32 atoms held, in a cell of 0.97 nm² by 22.5 Å, with a dipole correction. Its k-mesh is 2×2 shifted for structures and 3×3 for energies, which are extrapolated from a Gaussian smearing of 0.2 eV. Each energy had a search for lower electronic states. rev-vdW-DF2's also tested for a magnet, and the other methods have spin only where it found one. Each layer is the lowest that was found with every copy whole and touching the slab, and with no atom of the slab over about 1.8 Å from its site. It has to repeat with the cell, so an order that doesn't fit is missed. Copies may not come within bonding distance, of about 1.25 single bonds, except by metal, Si or B atoms, or as bare P. Nothing here tests a layer against breaking up, or against a compound of the film.", "known_errors": ["Against 9 binding energies of H, O and small molecules on Ru, Rh and Ir, derived from measurements, the mean absolute error was 0.33 eV (29% of the mean size) in rev-vdW-DF2, 0.49 (43%) in r²SCAN+rVV10, 0.33 (29%) in optB88-vdW and 0.29 (25%) in RPBE. In rev-vdW-DF2, all of them were too strong. RPBE's error is mostly that of NH₃ and two alkanes, which it binds too weakly or not at all. In rev-vdW-DF2, 7 differences between them of over 0.2 eV (0.61 on average) were 25% off, and 100% had the right sign. So rev-vdW-DF2 missed our pass mark (0.2 eV and 25%, with differences under 50% off and 85% right in sign). Trends between faces are barely tested. No measured case had a halogen, a precursor or a large ligand, or was on Mo or a compound.", "Against the 7 densest layers seen in vacuum on Ru and Rh, the mean absolute error was 0.10 of a layer (17% of the mean size) in rev-vdW-DF2, 0.14 (23%) in r²SCAN+rVV10, 0.10 (17%) in optB88-vdW and 0.08 (14%) in RPBE. Ours end where one more molecule binds by under 30 kT, partly at assumed temperatures, and Cl's and Br's were 56% and 31% too dense in rev-vdW-DF2, though slow sticking may limit the measured ones. Against 2 measured falls of binding with coverage on Ru, the mean absolute error was 0.18 eV (41% of the mean size) in rev-vdW-DF2, 0.15 (34%) in r²SCAN+rVV10, 0.18 (40%) in optB88-vdW and 0.07 (16%) in RPBE. So rev-vdW-DF2 met our pass mark (20% in the layers, and 0.2 eV and 50% in the falls). No measured case was of a large ligand, or on Mo or a compound.", "For 42 random fragments and faces, a search twice as long from another seed differed by 0.010 eV a copy on average over 216 counts (4% of their mean change with coverage), and 0.24 at worst, where no atom of the slab had moved by over 0.8 Å. Where one had, it was 0.037 eV a copy on average over 69 counts (11% of their mean change with coverage), and 0.23 at worst.", "In 54 random cases with no spin in the narrower cells, VASP's r²SCAN+rVV10 gave the changes in a copy's mean energy with coverage within 0.011 eV of this program's on average (2.4% of their mean size), and 0.05 eV at worst."], "search": "At each count the learned potential PET-MAD began 64 to 96 relaxations, of ordered and random arrangements and of changes to the lowest. Another learned potential also ranked the lowest, with short anneals. DFT relaxed up to 4 of each count, and a lower one may exist.", "reaction": "PH3(g) → P* + 1.5 H2(g)", "how_to_read": "A further copy's energy is the mean for those added since the row before. Structures have z from the clean slab's highest atom. Only the last listed copy vibrates, with everything else still, and it needn't be a typical one.", "clean_face_in_rev-vdW-DF2": {"sides_Å": [[10.15, 0.0], [-3.38, 9.57]], "repeats_of_its_smallest_cell": 8, "work_function_eV": 5.14, "highest_atoms_Å": "Si 6.77 5.98 -2.09; Si 1.69 5.98 -2.09; Si 5.08 3.59 -2.09; Si 8.46 1.20 -2.09; Si 0.00 3.59 -2.09; Si 3.38 1.20 -2.09; Si 3.38 8.38 -2.09; Si -1.69 8.37 -2.09; Ru 4.23 5.98 -2.18; Ru -0.85 5.98 -2.18; Ru 2.54 3.59 -2.18; Ru 5.92 1.20 -2.18; Ru 7.61 3.59 -2.18; Ru 0.85 1.20 -2.18; Ru 0.85 8.37 -2.18; Ru 5.92 8.37 -2.18; Si 5.08 7.18 0.00; Si 0.00 7.18 0.00; Si 3.39 4.79 0.00; Si 6.77 2.39 0.00; Si -1.69 4.79 0.00; Si 1.69 2.39 0.00; Si 5.08 0.00 0.00; Si 0.00 0.00 0.00; Ru 5.92 4.79 -0.15; Ru 0.85 4.79 -0.15; Ru 4.23 2.39 -0.15; Ru 7.62 0.00 -0.15; Ru -0.85 2.39 -0.15; Ru 2.54 0.00 -0.15; Ru 2.54 7.18 -0.15; Ru -2.54 7.18 -0.15"}, "layers": [{"copies": 1, "per_nm²": 1.0, "each_further_copy_eV": {"rev-vdW-DF2": -0.83, "r²SCAN+rVV10": -0.8, "optB88-vdW": -0.76, "RPBE": -0.37, "range": "0.46 eV, 67% of their mean size (0.07 eV without RPBE)", "signs": "agree"}, "in_rev-vdW-DF2": {"copies_by_their_bonds": {"P to 2 Ru and 1 Si": 1}, "bonds_to_the_slab_Å": {"P–Ru": "2.36", "P–Si": "2.24"}, "mean_bader_charge_e": -0.5, "work_function_eV": 5.17, "largest_move_of_a_slab_atom_Å": 0.27, "the_last_copy's_wavenumbers_cm-1": "222 232 331", "structure_Å": "P -0.58 4.00 1.57"}}, {"copies": 4, "per_nm²": 4.1, "each_further_copy_eV": {"rev-vdW-DF2": -0.87, "r²SCAN+rVV10": -0.86, "optB88-vdW": -0.76, "RPBE": -0.49, "range": "0.38 eV, 51% of their mean size (0.11 eV without RPBE)", "signs": "agree"}, "mean_of_all_copies_eV": {"rev-vdW-DF2": -0.86, "r²SCAN+rVV10": -0.85, "optB88-vdW": -0.76, "RPBE": -0.46}, "in_rev-vdW-DF2": {"copies_by_their_bonds": {"P to 2 Ru and 1 Si": 4}, "bonds_to_the_slab_Å": {"P–Ru": "2.47", "P–Si": "2.32"}, "to_the_nearest_other_copy_Å": "2.47", "contacts_of_bonding_length_between_copies": {"P–P": 2}, "mean_bader_charge_e": -0.28, "work_function_eV": 5.22, "largest_move_of_a_slab_atom_Å": 0.19, "the_last_copy's_wavenumbers_cm-1": "193 218 316", "structure_Å": "P -2.36 8.89 1.77; P -0.67 4.10 1.77; P 9.13 0.69 1.77; P 7.43 5.47 1.77"}}, {"copies": 6, "per_nm²": 6.2, "each_further_copy_eV": {"rev-vdW-DF2": -0.78, "r²SCAN+rVV10": -0.76, "optB88-vdW": -0.67, "RPBE": -0.36, "range": "0.42 eV, 65% of their mean size (0.11 eV without RPBE)", "signs": "agree"}, "mean_of_all_copies_eV": {"rev-vdW-DF2": -0.84, "r²SCAN+rVV10": -0.82, "optB88-vdW": -0.73, "RPBE": -0.42}, "in_rev-vdW-DF2": {"copies_by_their_bonds": {"P to 2 Ru and 1 Si": 6}, "bonds_to_the_slab_Å": {"P–Ru": "2.47 to 2.49", "P–Si": "2.31 to 2.33"}, "to_the_nearest_other_copy_Å": "2.46 to 2.48", "contacts_of_bonding_length_between_copies": {"P–P": 3}, "mean_bader_charge_e": -0.27, "work_function_eV": 5.25, "largest_move_of_a_slab_atom_Å": 0.16, "the_last_copy's_wavenumbers_cm-1": "190 222 316", "structure_Å": "P 2.71 8.89 1.79; P -0.70 4.06 1.79; P 2.37 5.50 1.81; P 4.40 4.07 1.81; P 4.06 0.69 1.79; P 7.47 5.52 1.79"}}, {"copies": 8, "per_nm²": 8.2, "each_further_copy_eV": {"rev-vdW-DF2": -0.6, "r²SCAN+rVV10": -0.62, "optB88-vdW": -0.49, "RPBE": -0.1, "range": "0.52 eV, 115% of their mean size (0.13 eV without RPBE)", "signs": "agree"}, "mean_of_all_copies_eV": {"rev-vdW-DF2": -0.78, "r²SCAN+rVV10": -0.77, "optB88-vdW": -0.67, "RPBE": -0.34}, "in_rev-vdW-DF2": {"copies_by_their_bonds": {"P to 2 Ru and 1 Si": 6, "P to 2 Ru and 2 Si": 2}, "bonds_to_the_slab_Å": {"P–Ru": "2.46 to 2.68", "P–Si": "2.23 to 2.31"}, "to_the_nearest_other_copy_Å": "2.42 to 3.22", "contacts_of_bonding_length_between_copies": {"P–P": 3}, "mean_bader_charge_e": -0.39, "work_function_eV": 5.25, "largest_move_of_a_slab_atom_Å": 0.22, "the_last_copy_is_bonded": "P to 2 Ru and 2 Si", "the_last_copy's_wavenumbers_cm-1": "163 256 343", "structure_Å": "P 2.68 8.87 1.77; P -0.70 4.09 1.77; P 2.36 5.51 1.77; P 4.41 4.06 1.77; P 4.09 0.70 1.77; P 7.47 5.49 1.77; P 0.93 1.32 1.66; P 5.84 8.25 1.66"}}, {"copies": 10, "per_nm²": 10.3, "each_further_copy_eV": {"rev-vdW-DF2": -0.54, "r²SCAN+rVV10": -0.44, "optB88-vdW": -0.41, "RPBE": 0.09, "range": "0.63 eV, 170% of their mean size (0.13 eV without RPBE)", "signs": "differ, but only by RPBE's"}, "mean_of_all_copies_eV": {"rev-vdW-DF2": -0.73, "r²SCAN+rVV10": -0.7, "optB88-vdW": -0.62, "RPBE": -0.26}, "in_rev-vdW-DF2": {"copies_by_their_bonds": {"P to 2 Ru and 1 Si": 8, "P to 2 Ru and 2 Si": 2}, "bonds_to_the_slab_Å": {"P–Ru": "2.45 to 2.63", "P–Si": "2.18 to 2.33"}, "to_the_nearest_other_copy_Å": "2.47 to 3.22", "contacts_of_bonding_length_between_copies": {"P–P": 3}, "mean_bader_charge_e": -0.39, "work_function_eV": 5.18, "largest_move_of_a_slab_atom_Å": 0.21, "the_last_copy_is_bonded": "P to 2 Ru and 1 Si", "the_last_copy's_wavenumbers_cm-1": "223 255 362", "structure_Å": "P 2.65 8.78 1.74; P -0.63 4.14 1.74; P 2.37 5.50 1.74; P 4.39 4.07 1.74; P 4.12 0.79 1.74; P 7.40 5.43 1.74; P 0.94 1.33 1.76; P 5.83 8.24 1.76; P -1.00 7.89 1.70; P 7.77 1.68 1.70"}}, {"copies": 12, "per_nm²": 12.3, "each_further_copy_eV": {"rev-vdW-DF2": 0.11, "r²SCAN+rVV10": 0.3, "optB88-vdW": 0.04, "RPBE": 0.45, "range": "0.41 eV, 182% of their mean size (0.26 eV without RPBE)", "signs": "agree"}, "mean_of_all_copies_eV": {"rev-vdW-DF2": -0.59, "r²SCAN+rVV10": -0.53, "optB88-vdW": -0.51, "RPBE": -0.14}, "in_rev-vdW-DF2": {"copies_by_their_bonds": {"P to 2 Ru and 1 Si": 4, "P to 1 Ru": 4, "P to 1 Ru and 1 Si": 2, "P to 1 Ru and 2 Si": 2}, "bonds_to_the_slab_Å": {"P–Ru": "2.36 to 2.78", "P–Si": "2.18 to 2.68"}, "to_the_nearest_other_copy_Å": "2.19 to 2.94", "contacts_of_bonding_length_between_copies": {"P–P": 10}, "mean_bader_charge_e": -0.23, "work_function_eV": 4.73, "largest_move_of_a_slab_atom_Å": 0.58, "the_last_copy_is_bonded": "P to 1 Ru", "the_last_copy's_wavenumbers_cm-1": "221 288 335", "structure_Å": "P 2.00 8.29 2.18; P -0.38 4.93 2.18; P 2.48 5.43 1.66; P 5.96 2.97 2.07; P 3.81 0.34 1.76; P 7.71 5.87 1.76; P 0.69 1.71 1.96; P 5.39 8.35 1.96; P 5.71 5.13 2.42; P 3.83 2.47 2.42; P 9.01 2.83 2.34; P 7.10 0.14 2.33"}}, {"copies": 14, "per_nm²": 14.4, "each_further_copy_eV": {"rev-vdW-DF2": -0.11, "r²SCAN+rVV10": 0.06, "optB88-vdW": -0.04, "RPBE": 0.41, "range": "0.52 eV, 335% of their mean size (0.17 eV without RPBE)", "signs": "differ"}, "mean_of_all_copies_eV": {"rev-vdW-DF2": -0.52, "r²SCAN+rVV10": -0.45, "optB88-vdW": -0.44, "RPBE": -0.06}, "in_rev-vdW-DF2": {"copies_by_their_bonds": {"P to 1 Ru": 5, "P to 1 Ru and 1 Si": 4, "P to 2 Ru and 1 Si": 3, "P to 1 Si": 1, "P to 1 Ru and 2 Si": 1}, "bonds_to_the_slab_Å": {"P–Ru": "2.40 to 2.91", "P–Si": "2.26 to 2.87"}, "to_the_nearest_other_copy_Å": "2.14 to 2.24", "contacts_of_bonding_length_between_copies": {"P–P": 14}, "mean_bader_charge_e": -0.18, "work_function_eV": 4.81, "largest_move_of_a_slab_atom_Å": 0.65, "the_last_copy_is_bonded": "P to 1 Ru", "the_last_copy's_wavenumbers_cm-1": "219 294 363", "structure_Å": "P -0.96 8.10 1.82; P 7.52 5.67 1.66; P -0.08 4.99 2.28; P 2.12 7.02 2.40; P 3.98 0.13 1.78; P 2.15 4.79 2.18; P 5.54 4.90 2.28; P 9.82 -0.20 2.91; P 4.17 7.51 2.02; P 3.70 2.23 2.37; P 0.50 1.76 2.29; P 5.80 2.72 2.02; P 7.63 0.11 2.31; P 8.95 3.04 2.36"}}, {"copies": 16, "per_nm²": 16.5, "each_further_copy_eV": {"rev-vdW-DF2": 0.08, "r²SCAN+rVV10": 0.35, "optB88-vdW": 0.18, "RPBE": 0.47, "range": "0.39 eV, 144% of their mean size (0.27 eV without RPBE)", "signs": "agree"}, "mean_of_all_copies_eV": {"rev-vdW-DF2": -0.45, "r²SCAN+rVV10": -0.35, "optB88-vdW": -0.36, "RPBE": 0.01}, "in_rev-vdW-DF2": {"copies_by_their_bonds": {"P to 1 Ru": 8, "P to 1 Ru and 1 Si": 4, "P to 1 Si": 3, "P to 2 Ru and 1 Si": 1}, "bonds_to_the_slab_Å": {"P–Ru": "2.37 to 2.71", "P–Si": "2.27 to 2.54"}, "to_the_nearest_other_copy_Å": "2.17 to 2.28", "contacts_of_bonding_length_between_copies": {"P–P": 22}, "mean_bader_charge_e": -0.13, "work_function_eV": 4.75, "largest_move_of_a_slab_atom_Å": 0.54, "the_last_copy_is_bonded": "P to 1 Ru and 1 Si", "the_last_copy's_wavenumbers_cm-1": "194 207 336", "structure_Å": "P 5.65 5.08 2.35; P -2.88 7.90 2.29; P 3.45 4.59 2.95; P -0.38 1.07 2.07; P -0.51 8.92 2.31; P 0.26 6.16 2.10; P 3.98 2.49 2.37; P 2.29 7.28 2.27; P -1.11 3.08 2.35; P 5.09 7.51 2.94; P 0.92 4.10 2.35; P 6.09 2.98 1.83; P 1.67 9.37 2.92; P 7.79 -0.03 2.20; P 2.01 1.31 2.04; P -2.11 5.88 2.09"}}], "denser_layers": "With 17 copies PET-MAD's relaxations left no such layer: a copy rose out of contact with the slab (30 starts); one of the slab's atoms left its site (2 starts). DFT didn't try that count. So the last row is where the search ended, and a real layer may saturate before or after it.", "unevenness": "In rev-vdW-DF2 these counts lie above patches of a thinner and a denser layer: 12 (0.22 eV a cell). Either the copies gather into islands, or the cell or the search missed a lower arrangement.", "whether_the_methods_agree_on_further_copies": {"margin_eV": 0.05, "on_each_member's_sign": {"agree": 5, "disagree": 2, "too_close_to_tell": 1}, "on_each_pair's_order": {"agree": 24, "disagree": 0, "too_close_to_tell": 4}}, "run_times": ["a search for a fragment's layers with the learned potential PET-MAD (84 atoms): 1,433 s on 16 vCPUs (AMD EPYC).", "anneals by molecular dynamics, and relaxations with a learned potential, and not DFT, 8 runs (65 to 80 atoms): 90 to 117 s each on one shared H100.", "relaxations with a learned potential, and not DFT, 8 runs (65 to 80 atoms): 1 to 2 s each on one shared H100.", "rev-vdW-DF2 relaxation of a slab in our DFT code, 32 runs (64 to 80 atoms): 22 to 139 s each on 16 vCPUs (AMD EPYC, Intel Xeon).", "rev-vdW-DF2 single point on a slab in our DFT code, with a search for lower electronic states, 10 runs (64 to 80 atoms): 13 to 646 s each on 16 vCPUs (AMD EPYC, Intel Xeon).", "r²SCAN+rVV10 single point on a slab in our DFT code, with a search for lower electronic states, 9 runs (64 to 80 atoms): 57 to 149 s each on 16 vCPUs (AMD EPYC).", "optB88-vdW single point on a slab in our DFT code, with a search for lower electronic states, 9 runs (64 to 80 atoms): 25 to 45 s each on 16 vCPUs (AMD EPYC, Intel Xeon).", "RPBE single point on a slab in our DFT code, with a search for lower electronic states, 9 runs (64 to 80 atoms): 15 to 43 s each on 16 vCPUs (AMD EPYC, Intel Xeon).", "rev-vdW-DF2 force constants of an adsorbate by finite differences in our DFT code, 8 runs (65 to 80 atoms): 42 to 100 s each on 16 vCPUs (AMD EPYC, Intel Xeon)."]}